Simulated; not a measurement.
{"formula": "Y2In", "space_group": "Cmcm", "property": "relaxed structure and formation energy", "method": {"name": "r²SCAN", "program": "dft", "known_error": "On alloys and other crystals with few anions or none in our tests, it missed measured formation enthalpies by 0.05 eV per atom and volumes by 1.5% on average. Its competing phases and elements may have used any of our builds. Put on one zero, their energies agreed within 0.13 meV per atom in nine of ten, but about one magnetic run in fifty ended in another state."}, "notes": ["A learned potential took the relaxation's first steps, and DFT finished it. No distortion of lower symmetry was looked for, except any that an order of spins or orbitals brings, so the crystal may be unstable against one.", "The hull is built from a list of measured and predicted phases of these elements, in the same method. Most of those were relaxed by a learned potential and then loosely by DFT, which in a few left the potential's cell as it was.", "In our tests the cohesive energies of 22 transition metals missed by 0.4 eV per atom on average, and a compound carries its elements' errors in proportion.", "The states at the Fermi level are averaged over about 0.1 eV.", "A label such as Y1 counts that element's sites, in the structure's order.", "The formation energy is relative to hcp Y (ferromagnetic in r²SCAN, unlike the real metal; the moments lower that metal by about 40 meV per Y atom) and tetragonal In."], "caution": "Some of these results are doubtful; see the notes after them.", "values": {"formation_energy_eV_per_atom": -0.429, "energy_above_hull_meV_per_atom": 66, "cohesive_energy_eV_per_atom": 3.98, "band_gap_eV": 0.0, "states_at_fermi_level_per_eV_per_atom": 0.83, "unenhanced_sommerfeld_coefficient_mJ_per_K2_per_mol_of_atoms": 1.94, "density_g_per_cm3": 5.63, "volume_Å3_per_atom": 28.75, "magnetic_order": "none", "dimensions_of_bonding": 3, "is_polar": false, "nearest_neighbours_Å": {"Y–In": 3.17}, "neighbours": {"Y1": "6 In (4 at 3.28 and 2 at 3.34 Å) and 8 Y at 3.67 to 3.91 Å", "Y2": "2 In at 3.17 Å and 8 Y (4 at 3.34, 2 at 3.67 and 2 at 3.72 Å)", "In": "8 Y (2 at 3.17, 4 at 3.28 and 2 at 3.34 Å)"}, "shortest_distances_of_other_pairs_Å": {"In–In": 3.82}, "lowest_mixture_of_other_formulas": [{"formula": "Y3In2", "space_group": "I4/mcm", "share_of_atoms": 0.833, "formation_energy_eV_per_atom": -0.592, "structure_is_by_analogy": true}, {"formula": "Y", "share_of_atoms": 0.167}], "energy_above_that_mixture_meV_per_atom": 64}, "measured": ["Measured on Y2In (P63/mmc): volume 28.26 Å³/atom (diffraction)."], "structure": {"cell": {"a": 3.914, "b": 16.717, "c": 5.272}, "sites": [["Y", "4c", 0, 0.0791, 0.25], ["Y", "4c", 0, 0.7684, 0.25], ["In", "4c", 0, 0.4173, 0.25]], "relaxed_in": "r²SCAN", "before_relaxation": {"source": "a calculated one from the Alexandria database", "space_group": "Cmcm", "cell": {"a": 3.796, "b": 16.988, "c": 5.338}, "sites": [["Y", "4c", 0, 0.0839, 0.25], ["Y", "4c", 0, 0.7712, 0.25], ["In", "4c", 0, 0.4245, 0.25]]}}, "notes_on_the_results": {"notes": ["The crystal lies 66 meV per atom above another structure of this formula, a measured one (COD 1539401) in space group P6_3/mmc. That structure has a formation energy of −0.495 eV per atom and 28.4 Å³ per atom, and is listed with 6 atoms in its primitive cell. On its own mesh of k-points, that structure's gap is zero in r²SCAN.", "No lower state came from starting with parallel or opposed spins."]}, "run_times": {"relaxation_and_ground_state": ["The learned potential PET-MAD, first guess at the structure, which DFT may not use (6 atoms): 8 s on 4 vCPUs (AMD EPYC).", "r²SCAN single point, 8 runs (6 atoms): from 11 s (280 k-points, light settings) to 33 s (280 k-points, spin-polarised, light settings) on 4 vCPUs (Intel Xeon), summing to 2.8 min.", "r²SCAN single point, 4 runs (12 atoms, spin-polarised, light settings): from 15 s to 24 s (both of those: 144 k-points) on 16 vCPUs, summing to 75 s.", "r²SCAN relaxation (6 atoms, 240 k-points, 5 steps): 11 s on 4 vCPUs (AMD EPYC).", "r²SCAN single point with band energies (6 atoms, 280 k-points, bands at 239 k-points): 6 s on 16 vCPUs (AMD EPYC).", "Together these used 34 vCPU-minutes."]}}